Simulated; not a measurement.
{"formula": "Ag2TaV2S6", "space_group": "P-1", "property": "Bader charges", "method": {"name": "r²SCAN, with Bader's analysis of the density", "program": "our DFT code", "known_error": "In our tests on over 100 crystals, our DFT code's and VASP's mean charges of an element differed by 0.01 e in the median, and by about 0.3 e at most, in perchlorates, where our DFT code's match a calculation with all the electrons."}, "notes": ["A Bader charge is not an oxidation state: in a salt it's usually smaller, and in an alloy it also counts how the atoms share the space.", "Our own script averages the atoms' charges, and gives any maximum of the density on a bond between two like atoms of a non-metal or metalloid to those atoms.", "The values leave out spin–orbit coupling.", "The remaining notes are on the crystal's structure and ground state.", "r²SCAN can choose the wrong magnetic order, or give one to a crystal that really has none."], "caution": "The crystal's structure or ground state is in some doubt; see the notes after the results.", "values": {"mean_charges_e": {"Ag": 0.46, "Ta": 2.19, "V": 1.46, "S": -1.01}, "mean_basin_volumes_Å3": {"Ag": 21.9, "Ta": 11.8, "V": 9.8, "S": 23.9}}, "structure": {"cell": {"a": 5.975, "b": 6.003, "c": 7.287, "alpha": 82.07, "beta": 73.96, "gamma": 60.51}, "sites": [["Ag", "2i", 0.2433, 0.2422, 0.4637], ["Ta", "1a", 0, 0, 0], ["V", "2i", 0.3465, 0.3487, 0.9979], ["S", "2i", 0.0738, 0.3343, 0.8022], ["S", "2i", 0.2682, 0.9982, 0.1976], ["S", "2i", 0.3977, 0.6714, 0.7885]], "relaxed_in": "r²SCAN", "starting_structure": "a calculated one from the Alexandria database"}, "ground_state": {"method": "r²SCAN", "program": "our DFT code", "energy_above_hull_meV_per_atom": 33, "magnetic_order": "antiferromagnetic"}, "notes_on_the_results": {"notes": ["The remaining notes are on the crystal's structure and ground state.", "The crystal's relaxation began in space group C2/m with 11 atoms in the primitive cell, and didn't keep that symmetry.", "Without a U, the gap in r²SCAN of a compound with moments on an open d shell can be several times too narrow."]}, "run_times": {"this_property": ["Our DFT code, r²SCAN single point with Bader charges (22 atoms, 90 k-points, spin-polarised): 75 s on 16 vCPUs (AMD EPYC)."]}}